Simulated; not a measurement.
{"formula": "Ti2TaNb2B6", "space_group": "Cmmm", "property": "relaxed structure and formation energy", "method": {"name": "r²SCAN", "program": "dft", "known_error": "On alloys and other crystals with few anions or none in our tests, it missed measured formation enthalpies by 0.05 eV per atom and volumes by 1.5% on average. Its competing phases and elements may have used any of our builds. Put on one zero, their energies agreed within 0.13 meV per atom in nine of ten, but about one magnetic run in fifty ended in another state."}, "notes": ["A learned potential took the relaxation's first steps, and DFT finished it. No distortion of lower symmetry was looked for, except any that an order of spins or orbitals brings, so the crystal may be unstable against one.", "The values with spin–orbit coupling rest on a further run, with no atom moved. All the others leave it out.", "The hull is built from a list of measured and predicted phases of these elements, in the same method. Most of those were relaxed by a learned potential and then loosely by DFT, which in a few left the potential's cell as it was.", "In our tests the cohesive energies of 22 transition metals missed by 0.4 eV per atom on average, and a compound carries its elements' errors in proportion.", "The states at the Fermi level are averaged over about 0.1 eV.", "A label such as B1 counts that element's sites, in the structure's order.", "The formation energy is relative to ω-Ti (lower in r²SCAN than its usual form), bcc Ta, bcc Nb and α-rhombohedral B.", "Our list of phases has no other structure of this formula, so none was compared."], "structure": {"cell": {"a": 3.097, "b": 22.581, "c": 3.279}, "sites": [["Ti", "4i", 0, 0.3866, 0], ["Ta", "2a", 0, 0, 0], ["Nb", "4j", 0, 0.1931, 0.5], ["B", "4i", 0, 0.2721, 0], ["B", "4j", 0, 0.0817, 0.5], ["B", "4j", 0, 0.4598, 0.5]], "relaxed_in": "r²SCAN", "before_relaxation": {"source": "a calculated one from the Open Quantum Materials Database", "space_group": "Cmmm", "cell": {"a": 3.104, "b": 22.621, "c": 3.288}, "sites": [["Ti", "4i", 0, 0.3865, 0], ["Ta", "2a", 0, 0, 0], ["Nb", "4j", 0, 0.1929, 0.5], ["B", "4i", 0, 0.272, 0], ["B", "4j", 0, 0.0817, 0.5], ["B", "4j", 0, 0.4597, 0.5]]}}, "values": {"formation_energy_eV_per_atom": -0.92, "energy_above_hull_meV_per_atom": 26, "cohesive_energy_eV_per_atom": 7.04, "band_gap_eV": 0.0, "states_at_fermi_level_per_eV_per_atom": 0.19, "unenhanced_sommerfeld_coefficient_mJ_per_K2_per_mol_of_atoms": 0.45, "density_g_per_cm3": 7.64, "volume_Å3_per_atom": 10.42, "magnetic_order": "none", "formation_energy_with_spin_orbit_eV_per_atom": -0.919, "band_gap_with_spin_orbit_eV": 0.0, "states_at_fermi_level_with_spin_orbit_per_eV_per_atom": 0.19, "dimensions_of_bonding": 3, "is_polar": false, "nearest_neighbours_Å": {"B–B": 1.81, "Ti–B": 2.33, "Nb–B": 2.39, "Ta–B": 2.43}, "neighbours": {"Ti": "7 B (2 at 2.33, 4 at 2.37 and 1 at 2.59 Å), 4 Nb at 2.89 Å, 2 Ta at 2.99 Å and 4 Ti (2 at 3.10 and 2 at 3.28 Å)", "Ta": "12 B (8 at 2.43 and 4 at 2.47 Å), 4 Ti at 2.99 Å and 4 Ta (2 at 3.10 and 2 at 3.28 Å)", "Nb": "7 B (4 at 2.39, 2 at 2.42 and 1 at 2.52 Å), 4 Ti at 2.89 Å and 6 Nb (2 at 3.00, 2 at 3.10 and 2 at 3.28 Å)", "B1": "2 B at 1.84 Å (114° apart), 6 Nb (4 at 2.39 and 2 at 2.42 Å) and 1 Ti at 2.59 Å", "B2": "2 B at 1.81 Å (118° apart), 4 Ti at 2.37 Å, 2 Ta at 2.47 Å and 1 Nb at 2.52 Å", "B3": "3 B at 1.81 Å, 2 Ti at 2.33 Å and 4 Ta at 2.43 Å"}, "lowest_mixture_of_other_formulas": [{"formula": "TiNb3B4", "space_group": "Pmm2", "share_of_atoms": 0.485, "formation_energy_eV_per_atom": -0.872, "structure_is_by_analogy": true}, {"formula": "TiB2", "space_group": "P6/mmm", "share_of_atoms": 0.273, "formation_energy_eV_per_atom": -1.115, "structure_is_from": "the Materials Project"}, {"formula": "TiTa3B4", "space_group": "Pmm2", "share_of_atoms": 0.242, "formation_energy_eV_per_atom": -0.907, "structure_is_from": "the Materials Project"}], "energy_above_that_mixture_meV_per_atom": 26}, "notes_on_the_results": {"notes": ["No lower state came from starting with parallel spins."]}, "run_times": {"relaxation_and_ground_state": ["The learned potential PET-MAD, first guess at the structure, which DFT may not use (11 atoms): 12 s on 4 vCPUs (Intel Xeon).", "r²SCAN single point, 2 runs (11 atoms): 10 s (100 k-points, spin-polarised) and 12 s (432 k-points, light settings) on 4 vCPUs (AMD EPYC).", "r²SCAN single point, 3 runs (11 atoms): from 7 s (960 k-points) to 8 s (432 k-points, spin-polarised, light settings) on 16 vCPUs (AMD EPYC), summing to 23 s.", "r²SCAN relaxation, 2 runs (11 atoms): 11 s (495 k-points, 6 steps) and 12 s (960 k-points, 3 steps) on 16 vCPUs (AMD EPYC).", "r²SCAN single point with band energies (11 atoms, 560 k-points, bands at 429 k-points): 12 s on 16 vCPUs (AMD EPYC).", "r²SCAN single point with density of states (11 atoms, 200 k-points, 1,600-point k-mesh for the density of states): 7 s on 16 vCPUs (AMD EPYC).", "r²SCAN+SOC single point with density of states (11 atoms, 200 k-points, 1,600-point k-mesh for the density of states): 40 s on 16 vCPUs (Intel Xeon).", "Together these used 30 vCPU-minutes."]}}